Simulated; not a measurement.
{"formula": "Sr5Cu2Ga", "space_group": "I4/mcm", "property": "electric field gradients and quadrupole couplings", "method": {"name": "r²SCAN", "program": "dft", "known_error": "These runs use the DFT code's usual PAW data, as the ground state did."}, "notes": ["The gradients are for atoms at rest. Vzz is the tensor's principal value of largest size. A coupling is the size of eQVzz/h, for the isotope's tabulated quadrupole moment Q (Stone, IAEA, INDC(NDS)-0833, 2021). A site's number counts its element's sites in the structure's order.", "The gradients are those of the magnetic state, whose order, uneven filling of the orbitals or slight distortion can give a site a gradient or an asymmetry that the structure's symmetry forbids. Where it makes a site's atoms differ, the largest is given. An NQR line leaves out the hyperfine field of that order, which would split it."], "caution": "Some of these results are doubtful; see the notes after them.", "values": {"sites": {"Sr1": {"Vzz_1e21_V_per_m2": 1.41, "asymmetry": 0.0, "isotope": "87Sr", "quadrupole_coupling_size_MHz": 10.4, "highest_NQR_line_MHz": 1.73}, "Sr2": {"Vzz_1e21_V_per_m2": 2.29, "asymmetry": 0.49, "isotope": "87Sr", "quadrupole_coupling_size_MHz": 16.9, "highest_NQR_line_MHz": 2.76}, "Cu": {"Vzz_1e21_V_per_m2": -2.14, "asymmetry": 0.87, "Vzz_axis": "at right angles to c (towards a neighbouring Cu)", "isotope": "63Cu", "quadrupole_coupling_size_MHz": 11.4, "highest_NQR_line_MHz": 6.36}, "Ga": {"Vzz_1e21_V_per_m2": 0.49, "asymmetry": 0.0, "isotope": "69Ga", "quadrupole_coupling_size_MHz": 2.03, "highest_NQR_line_MHz": 1.01}}}, "structure": {"cell": {"a": 8.268, "c": 15.671}, "sites": [["Sr", "4c", 0, 0, 0], ["Sr", "16l", 0.1758, 0.6758, 0.1428], ["Cu", "8h", 0.3966, 0.8966, 0], ["Ga", "4a", 0, 0, 0.25]], "relaxed_in": "r²SCAN", "starting_structure": "a guess, made by putting other elements into a known structure and scaling its cell"}, "ground_state": {"method": "r²SCAN", "program": "dft", "energy_above_hull_meV_per_atom": null, "magnetic_order": "ferromagnetic", "kind_of_order_is_decided_in_this_method": false}, "notes_on_the_results": {"notes": ["At Sr1, Sr2 and Ga, a coarser mesh of k-points may change the gradient by up to a quarter, or by 0.04 × 10²¹ V/m² where it is small.", "Where the asymmetry is near 1, Vzz's sign and axis say little.", "The remaining notes are on the crystal's structure and ground state.", "The magnetic order is undecided, since the lowest states are too close to rank with confidence. DFT often gives a metal weak moments that the real one lacks, so this one's may not be real.", "We don't give the energy above the hull, which is in doubt."]}, "run_times": {"this_property": ["r²SCAN single point with electric field gradients (16 atoms, 392 k-points, spin-polarised): 3.8 min on 16 vCPUs (Intel Xeon).", "r²SCAN single point with electric field gradients on a coarser k-mesh as a check (16 atoms, 200 k-points, spin-polarised): 3.2 min on 4 vCPUs (Intel Xeon).", "Together these used 73 vCPU-minutes."]}}